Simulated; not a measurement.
{"material": "Ge/Hg₀.₁₂₅Zn₀.₈₇₅Se on GaAs(110)", "family": "junctions between semiconductors of different families", "design": {"substrate": "GaAs", "face": "110", "first": "Ge", "second": "Hg0.125Zn0.875Se"}, "junction": "Ge/Hg₀.₁₂₅Zn₀.₈₇₅Se on GaAs(110)", "substrate": "GaAs", "face": "110", "method": "VASP. Each layer is strained to the substrate's lattice and relaxed in r²SCAN+rVV10. Its band edges are HSE06's, plus the shift that spin–orbit coupling gives the valence edge in r²SCAN. A superlattice of the two, relaxed in r²SCAN, lines them up. An alloy's conduction edge is the centre of its lowest unfolded valley. Its valence edge comes from the centre of its cell's three top levels, split again by the standard three-band formula, with its parents' calculated splitting under this strain and the cell's own strength of spin–orbit coupling.", "check_against_measurements": {"summary": "Against 14 measured junctions between families, the barrier for holes missed by 0.38 eV on average and by up to 0.75. Ten have germanium or its tin alloy as one side, six of them from one laboratory, and all ten steps came out too large in size. Only two join a III–V to a II–VI, and both came out about 0.2 eV too small. The other two, with silicon and copper chloride, came out 0.6 eV too small, and silicon-rich layers were left out of these rules after that was seen. Ten were measured on (001), where the offset depends on the interface's make-up, and all were calculated on (110). Barriers for electrons missed by 0.34 on average, their changes were no better than predicting none, and the gaps weren't scored.", "properties": {"barrier for holes": {"bar": "missed, with values 0.38 eV off on average against a bar of 0.34, though its error in a change is 0.17 where predicting no change has 0.49", "least_change_taken_as_resolved": "0.65 eV"}}, "failed": {"barrier for electrons": "an error in a change of 0.34 eV, against a bar of 0.17 and 0.33 for predicting no change"}}, "limits": "The atoms are at rest and the interfaces abrupt. Each layer is taken as coherent and uniform, whether or not it could be grown so. This method's gaps are mostly too small, by up to about 0.3 eV in cubic III–V compounds, 0.5 in cubic II–VI ones and 0.9 in ZnO, so it can close a narrow gap that is really open. Real interfaces between families mix and dope each other, which is left out. Against the centre of the top levels in cells of 256 atoms, in r²SCAN without spin–orbit coupling, an alloy's valence edge was mostly within 0.04 eV, but up to 0.12 too low in alloys of very unlike anions, whose highest, partly localised level lay up to 0.18 above it. The small cell also mixes the valleys, so the conduction edge can lie 0.3 eV above the cell's lowest level, and is then uncertain by about 0.1.", "definition": "A barrier is the step in energy that a carrier meets in passing from the first layer into the second, as the mean of the superlattice's two interfaces. For electrons it is the second layer's conduction edge less the first's, and for holes the first layer's valence edge less the second's.", "barriers_eV": {"HSE06": {"electrons": -0.109, "holes": 1.257}, "HSE06 with spin–orbit coupling": {"electrons": -0.109, "holes": 1.249}}, "alignment_as_calculated": "of type II, with electrons in the second layer and holes in the first, whose edges lie 0.60 eV apart (within the method's error of touching), though its smaller barrier is near enough to zero for the method's error to change the type", "first_layer": {"material": "Ge", "cell": "four atoms", "unstrained_a_by_Vegards_law_A": 5.65, "mean_strain_in_plane_percent": 0.02, "strain_along_growth_axis_percent": 0.04, "mean_tensile_stress_in_plane_GPa": -0.0, "mean_bond_lengths_A": {"Ge–Ge": 2.447}, "band_gap_eV": {"HSE06": 0.806, "HSE06 with spin–orbit coupling": 0.711}, "HSE06_valleys_above_conduction_edge_eV": {"L": [0.0, 0.0, -0.0, -0.0], "Γ": [0.08], "Δ": [0.24, 0.24, 0.24], "X": [0.44, 0.44, 0.44]}, "r2SCAN_splitting_of_top_two_valence_bands_eV": 0.002, "structure_before_relaxing": {"cell_A": [[3.996, 0.0, 0.0], [0.0, 5.651, 0.0], [0.0, 0.0, 3.995]], "symbols": ["Ge", "Ge", "Ge", "Ge"], "positions_A": [[0.0, 0.0, 0.999], [0.0, 1.413, 2.996], [1.998, 2.826, 2.996], [1.998, 4.238, 0.999]]}, "structure_after_relaxing": {"cell_A": [[3.996, 0.0, 0.0], [0.0, 5.651, 0.0], [0.0, 0.0, 3.997]], "symbols": ["Ge", "Ge", "Ge", "Ge"], "positions_A": [[0.0, 0.0, 0.999], [-0.0, 1.413, 2.998], [1.998, 2.826, 2.998], [1.998, 4.238, 0.999]]}}, "second_layer": {"material": "Hg0.125Zn0.875Se", "cell": "one special quasirandom structure of 32 atoms", "unstrained_a_by_Vegards_law_A": 5.712, "mean_strain_in_plane_percent": -1.07, "strain_along_growth_axis_percent": 0.85, "mean_tensile_stress_in_plane_GPa": -1.2, "mean_bond_lengths_A": {"Hg–Se": 2.618, "Zn–Se": 2.443}, "band_gap_eV": {"HSE06": 1.955, "HSE06 with spin–orbit coupling": 1.851}, "HSE06_valleys_above_conduction_edge_eV": {"Γ": [0.0], "L": [1.39, 1.36, 1.24, 1.2], "X": [1.74, 1.77, 1.61], "Δ": [1.84, 1.87, 1.7]}, "splitting_of_top_two_valence_bands_from_its_parents_under_this_strain_eV": 0.068, "small_cells_own_highest_level_above_the_valence_edge_eV": 0.007, "structure_before_relaxing": {"cell_A": [[7.992, 0.0, 0.0], [0.0, 11.302, 0.0], [0.0, 0.0, 8.13]], "symbols": ["Hg", "Se", "Zn", "Se", "Zn", "Se", "Hg", "Se", "Zn", "Se", "Zn", "Se", "Zn", "Se", "Zn", "Se", "Zn", "Se", "Zn", "Se", "Zn", "Se", "Zn", "Se", "Zn", "Se", "Zn", "Se", "Zn", "Se", "Zn", "Se"], "positions_A": [[0.0, 0.0, 1.016], [0.0, 1.413, 3.049], [1.998, 2.826, 3.049], [1.998, 4.238, 1.016], [0.0, 0.0, 5.081], [0.0, 1.413, 7.114], [1.998, 2.826, 7.114], [1.998, 4.238, 5.081], [0.0, 5.651, 1.016], [0.0, 7.064, 3.049], [1.998, 8.476, 3.049], [1.998, 9.889, 1.016], [0.0, 5.651, 5.081], [0.0, 7.064, 7.114], [1.998, 8.476, 7.114], [1.998, 9.889, 5.081], [3.996, 0.0, 1.016], [3.996, 1.413, 3.049], [5.994, 2.826, 3.049], [5.994, 4.238, 1.016], [3.996, 0.0, 5.081], [3.996, 1.413, 7.114], [5.994, 2.826, 7.114], [5.994, 4.238, 5.081], [3.996, 5.651, 1.016], [3.996, 7.064, 3.049], [5.994, 8.476, 3.049], [5.994, 9.889, 1.016], [3.996, 5.651, 5.081], [3.996, 7.064, 7.114], [5.994, 8.476, 7.114], [5.994, 9.889, 5.081]]}, "structure_after_relaxing": {"cell_A": [[7.992, 0.0, 0.0], [0.0, 11.302, 0.0], [0.0, 0.0, 8.147]], "symbols": ["Hg", "Se", "Zn", "Se", "Zn", "Se", "Hg", "Se", "Zn", "Se", "Zn", "Se", "Zn", "Se", "Zn", "Se", "Zn", "Se", "Zn", "Se", "Zn", "Se", "Zn", "Se", "Zn", "Se", "Zn", "Se", "Zn", "Se", "Zn", "Se"], "positions_A": [[-0.004, -0.0, 1.056], [-0.003, 1.512, 3.191], [2.026, 2.848, 3.075], [1.994, 4.339, 1.149], [-0.022, -0.049, 5.067], [-0.115, 1.404, 6.999], [2.039, 2.884, 7.122], [2.002, 4.369, 4.966], [-0.03, 5.697, 1.037], [-0.012, 7.089, 3.054], [2.016, 8.462, 3.077], [2.118, 9.769, 1.017], [-0.029, 5.702, 5.071], [-0.0, 7.05, 7.126], [2.013, 8.455, 7.103], [1.999, 9.872, 5.09], [4.019, -0.016, 1.044], [4.0, 1.399, 3.056], [5.966, 2.872, 3.072], [5.993, 4.229, 1.017], [4.011, -0.022, 5.069], [4.118, 1.291, 7.131], [5.966, 2.878, 7.108], [5.979, 4.265, 5.091], [4.021, 5.683, 1.036], [4.009, 7.055, 3.062], [5.977, 8.463, 3.073], [5.883, 9.74, 1.017], [4.019, 5.697, 5.072], [3.989, 7.016, 7.119], [5.973, 8.435, 7.102], [5.986, 9.838, 5.081]]}}, "superlattice_before_relaxing": {"cell_A": [[7.992, 0.0, 0.0], [0.0, 11.302, 0.0], [0.0, 0.0, 32.281]], "symbols": ["Ge", "Ge", "Ge", "Ge", "Ge", "Ge", "Ge", "Ge", "Ge", "Ge", "Ge", "Ge", "Ge", "Ge", "Ge", "Ge", "Ge", "Ge", "Ge", "Ge", "Ge", "Ge", "Ge", "Ge", "Ge", "Ge", "Ge", "Ge", "Ge", "Ge", "Ge", "Ge", "Ge", "Ge", "Ge", "Ge", "Ge", "Ge", "Ge", "Ge", "Ge", "Ge", "Ge", "Ge", "Ge", "Ge", "Ge", "Ge", "Ge", "Ge", "Ge", "Ge", "Ge", "Ge", "Ge", "Ge", "Ge", "Ge", "Ge", "Ge", "Ge", "Ge", "Ge", "Ge", "Hg", "Se", "Zn", "Se", "Zn", "Se", "Hg", "Se", "Zn", "Se", "Zn", "Se", "Zn", "Se", "Zn", "Se", "Zn", "Se", "Zn", "Se", "Zn", "Se", "Zn", "Se", "Zn", "Se", "Zn", "Se", "Zn", "Se", "Zn", "Se", "Hg", "Se", "Zn", "Se", "Zn", "Se", "Hg", "Se", "Zn", "Se", "Zn", "Se", "Zn", "Se", "Zn", "Se", "Zn", "Se", "Zn", "Se", "Zn", "Se", "Zn", "Se", "Zn", "Se", "Zn", "Se", "Zn", "Se", "Zn", "Se"], "positions_A": [[0.0, 0.0, 0.999], [0.0, 1.413, 2.998], [1.998, 2.826, 2.998], [1.998, 4.238, 0.999], [0.0, 0.0, 4.996], [0.0, 1.413, 6.994], [1.998, 2.826, 6.994], [1.998, 4.238, 4.996], [0.0, 0.0, 8.993], [0.0, 1.413, 10.991], [1.998, 2.826, 10.991], [1.998, 4.238, 8.993], [0.0, 0.0, 12.99], [0.0, 1.413, 14.988], [1.998, 2.826, 14.988], [1.998, 4.238, 12.99], [0.0, 5.651, 0.999], [0.0, 7.064, 2.998], [1.998, 8.477, 2.998], [1.998, 9.889, 0.999], [0.0, 5.651, 4.996], [0.0, 7.064, 6.994], [1.998, 8.477, 6.994], [1.998, 9.889, 4.996], [0.0, 5.651, 8.993], [0.0, 7.064, 10.991], [1.998, 8.477, 10.991], [1.998, 9.889, 8.993], [0.0, 5.651, 12.99], [0.0, 7.064, 14.988], [1.998, 8.477, 14.988], [1.998, 9.889, 12.99], [3.996, 0.0, 0.999], [3.996, 1.413, 2.998], [5.994, 2.826, 2.998], [5.994, 4.238, 0.999], [3.996, 0.0, 4.996], [3.996, 1.413, 6.994], [5.994, 2.826, 6.994], [5.994, 4.238, 4.996], [3.996, 0.0, 8.993], [3.996, 1.413, 10.991], [5.994, 2.826, 10.991], [5.994, 4.238, 8.993], [3.996, 0.0, 12.99], [3.996, 1.413, 14.988], [5.994, 2.826, 14.988], [5.994, 4.238, 12.99], [3.996, 5.651, 0.999], [3.996, 7.064, 2.998], [5.994, 8.477, 2.998], [5.994, 9.889, 0.999], [3.996, 5.651, 4.996], [3.996, 7.064, 6.994], [5.994, 8.477, 6.994], [5.994, 9.889, 4.996], [3.996, 5.651, 8.993], [3.996, 7.064, 10.991], [5.994, 8.477, 10.991], [5.994, 9.889, 8.993], [3.996, 5.651, 12.99], [3.996, 7.064, 14.988], [5.994, 8.477, 14.988], [5.994, 9.889, 12.99], [7.987, 11.302, 17.043], [7.989, 1.512, 19.178], [2.026, 2.848, 19.063], [1.994, 4.339, 17.136], [7.97, 11.253, 21.054], [7.876, 1.404, 22.987], [2.039, 2.884, 23.109], [2.002, 4.369, 20.954], [7.962, 5.697, 17.024], [7.98, 7.089, 19.041], [2.016, 8.462, 19.065], [2.118, 9.769, 17.004], [7.962, 5.702, 21.059], [7.992, 7.05, 23.114], [2.013, 8.455, 23.091], [1.999, 9.872, 21.077], [4.019, 11.286, 17.032], [4.0, 1.399, 19.043], [5.966, 2.872, 19.06], [5.993, 4.229, 17.004], [4.011, 11.28, 21.057], [4.118, 1.291, 23.119], [5.966, 2.878, 23.096], [5.979, 4.265, 21.078], [4.021, 5.683, 17.024], [4.009, 7.055, 19.05], [5.977, 8.463, 19.06], [5.883, 9.74, 17.004], [4.019, 5.697, 21.059], [3.989, 7.016, 23.106], [5.973, 8.435, 23.089], [5.986, 9.838, 21.069], [7.987, 11.302, 25.19], [7.989, 1.512, 27.325], [2.026, 2.848, 27.209], [1.994, 4.339, 25.283], [7.97, 11.253, 29.201], [7.876, 1.404, 31.134], [2.039, 2.884, 31.256], [2.002, 4.369, 29.1], [7.962, 5.697, 25.171], [7.98, 7.089, 27.188], [2.016, 8.462, 27.212], [2.118, 9.769, 25.151], [7.962, 5.702, 29.206], [7.992, 7.05, 31.261], [2.013, 8.455, 31.237], [1.999, 9.872, 29.224], [4.019, 11.286, 25.179], [4.0, 1.399, 27.19], [5.966, 2.872, 27.207], [5.993, 4.229, 25.151], [4.011, 11.28, 29.204], [4.118, 1.291, 31.266], [5.966, 2.878, 31.243], [5.979, 4.265, 29.225], [4.021, 5.683, 25.171], [4.009, 7.055, 27.197], [5.977, 8.463, 27.207], [5.883, 9.74, 25.151], [4.019, 5.697, 29.206], [3.989, 7.016, 31.253], [5.973, 8.435, 31.236], [5.986, 9.838, 29.216]]}, "superlattice_after_relaxing": {"cell_A": [[7.992, 0.0, 0.0], [0.0, 11.302, 0.0], [0.0, 0.0, 32.281]], "symbols": ["Ge", "Ge", "Ge", "Ge", "Ge", "Ge", "Ge", "Ge", "Ge", "Ge", "Ge", "Ge", "Ge", "Ge", "Ge", "Ge", "Ge", "Ge", "Ge", "Ge", "Ge", "Ge", "Ge", "Ge", "Ge", "Ge", "Ge", "Ge", "Ge", "Ge", "Ge", "Ge", "Ge", "Ge", "Ge", "Ge", "Ge", "Ge", "Ge", "Ge", "Ge", "Ge", "Ge", "Ge", "Ge", "Ge", "Ge", "Ge", "Ge", "Ge", "Ge", "Ge", "Ge", "Ge", "Ge", "Ge", "Ge", "Ge", "Ge", "Ge", "Ge", "Ge", "Ge", "Ge", "Hg", "Se", "Zn", "Se", "Zn", "Se", "Hg", "Se", "Zn", "Se", "Zn", "Se", "Zn", "Se", "Zn", "Se", "Zn", "Se", "Zn", "Se", "Zn", "Se", "Zn", "Se", "Zn", "Se", "Zn", "Se", "Zn", "Se", "Zn", "Se", "Hg", "Se", "Zn", "Se", "Zn", "Se", "Hg", "Se", "Zn", "Se", "Zn", "Se", "Zn", "Se", "Zn", "Se", "Zn", "Se", "Zn", "Se", "Zn", "Se", "Zn", "Se", "Zn", "Se", "Zn", "Se", "Zn", "Se", "Zn", "Se"], "positions_A": [[-0.016, 0.013, 1.079], [-0.011, 1.591, 2.964], [1.996, 2.988, 3.065], [1.996, 4.459, 1.141], [0.003, 0.179, 4.972], [0.001, 1.594, 6.967], [1.997, 3.001, 7.04], [1.996, 4.398, 5.048], [-0.003, 0.171, 8.947], [-0.001, 1.569, 10.942], [1.995, 2.985, 11.011], [1.996, 4.417, 9.026], [-0.002, 0.157, 12.926], [0.001, 1.638, 14.841], [2.056, 2.924, 14.877], [2.013, 4.453, 12.974], [-0.061, 5.745, 1.091], [-0.017, 7.271, 3.009], [1.998, 8.663, 2.991], [1.994, 9.936, 0.908], [-0.001, 5.811, 4.986], [-0.003, 7.234, 6.984], [1.996, 8.647, 7.003], [1.996, 10.058, 5.0], [-0.003, 5.828, 8.991], [-0.002, 7.237, 10.99], [1.992, 8.657, 11.012], [1.993, 10.063, 9.002], [-0.001, 5.843, 12.997], [-0.001, 7.108, 15.086], [2.011, 8.49, 14.934], [2.006, 10.062, 13.032], [4.009, 0.011, 1.056], [4.003, 1.588, 2.956], [5.991, 3.014, 2.993], [5.991, 4.266, 0.894], [3.988, 0.179, 4.975], [3.99, 1.587, 6.984], [5.99, 2.998, 7.006], [5.99, 4.403, 5.005], [3.995, 0.168, 8.981], [3.995, 1.574, 10.984], [5.994, 2.986, 11.005], [5.992, 4.411, 9.008], [3.996, 0.185, 12.997], [3.992, 1.446, 15.089], [5.935, 2.92, 14.895], [5.977, 4.449, 12.98], [4.053, 5.745, 1.098], [4.01, 7.271, 3.012], [5.991, 8.683, 3.044], [5.995, 9.904, 0.944], [3.991, 5.812, 4.984], [3.993, 7.233, 6.978], [5.99, 8.648, 7.012], [5.991, 10.081, 5.031], [3.995, 5.828, 8.981], [3.996, 7.26, 10.959], [5.998, 8.658, 11.014], [5.995, 10.062, 9.008], [3.996, 5.864, 12.945], [3.996, 7.077, 15.052], [5.979, 8.49, 14.928], [5.984, 10.061, 13.03], [8.001, 11.452, 16.803], [7.991, 1.306, 19.217], [2.013, 2.642, 19.043], [1.995, 4.123, 17.037], [7.973, 11.068, 21.084], [7.881, 1.218, 23.019], [2.035, 2.719, 23.047], [2.005, 4.212, 20.896], [7.99, 5.622, 16.969], [7.982, 6.902, 19.069], [2.011, 8.269, 19.082], [2.071, 9.706, 17.08], [7.96, 5.529, 21.082], [7.995, 6.877, 23.125], [2.016, 8.275, 23.089], [2.003, 9.691, 21.083], [3.989, 11.259, 16.981], [3.998, 1.226, 19.101], [5.98, 2.654, 19.101], [5.997, 4.121, 17.071], [4.017, 11.088, 21.083], [4.114, 1.12, 23.123], [5.971, 2.691, 23.09], [5.98, 4.095, 21.084], [3.997, 5.613, 16.956], [4.004, 6.877, 19.063], [5.979, 8.276, 19.04], [5.921, 9.723, 17.06], [4.024, 5.529, 21.077], [3.994, 6.843, 23.121], [5.978, 8.262, 23.084], [5.99, 9.65, 21.058], [7.995, 11.148, 25.248], [7.991, 1.356, 27.381], [2.031, 2.683, 27.184], [1.996, 4.152, 25.246], [7.98, 11.072, 29.24], [7.918, 1.216, 31.223], [2.009, 2.94, 31.483], [2.007, 4.157, 29.099], [7.967, 5.513, 25.167], [7.981, 6.901, 27.187], [2.02, 8.26, 27.174], [2.116, 9.595, 25.139], [7.977, 5.486, 29.189], [7.993, 6.963, 31.207], [1.995, 8.466, 31.293], [2.001, 9.696, 29.155], [4.02, 11.103, 25.17], [4.002, 1.232, 27.17], [5.964, 2.702, 27.18], [5.998, 4.053, 25.134], [4.01, 11.087, 29.161], [4.073, 1.21, 31.178], [5.993, 2.763, 31.288], [5.986, 4.077, 29.203], [4.022, 5.497, 25.173], [4.014, 6.862, 27.21], [5.979, 8.273, 27.176], [5.894, 9.572, 25.138], [4.011, 5.49, 29.223], [3.993, 6.974, 31.224], [5.995, 8.46, 31.308], [5.993, 9.674, 29.162]]}, "run_times": ["r²SCAN+rVV10 relaxation of a strained layer in VASP, 2 runs (4 to 32 atoms): 121 to 2,702 s each on 16 vCPUs (AMD EPYC).", "r²SCAN and HSE06 levels of a strained layer in VASP, 2 runs (4 to 32 atoms): 413 to 2,232 s each on 16 vCPUs (AMD EPYC).", "r²SCAN levels of a strained layer, without and with spin–orbit coupling, in VASP, 2 runs (4 to 32 atoms): 45 to 773 s each on 16 vCPUs (AMD EPYC).", "r²SCAN relaxation of the superlattice in VASP, 2 runs (128 atoms): 1,909 to 4,444 s each on 60 vCPUs (AMD EPYC)."]}